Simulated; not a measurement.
{"formula": "Mn2AuGa", "space_group": "P4/mmm", "property": "magnetic moments under pressure", "method": {"name": "r²SCAN, from cells of slightly less and more volume with the shape and atoms relaxed, at 0 K", "program": "dft", "known_error": "In our tests of r²SCAN on three strongly magnetic metals, the net moment's fall with pressure was within 12% of the measured one in two of them, but three times too small in YFe₂, and in 29 crystals whose d ln m/d ln V was 1 or more, another meta-GGA found no magnetic order in half, and typically differed by a factor of two in the rest."}, "notes": ["r²SCAN can give V, Cr or Mn moments that are too large, or that the real metal lacks, and may then make it far too soft. In one test, on ten metals in which a third or more of the atoms were of those elements and had at least 1 μB, three bulk moduli were 24 to 43% below the measured ones, and the rest within 18%.", "The values leave out spin–orbit coupling.", "The remaining notes are on the crystal's structure and ground state.", "r²SCAN can give a metal moments that are too large, or that the real one lacks, and can choose the wrong order.", "r²SCAN's large moments on Mn made several metals' volumes over 5% too large in our tests."], "structure": {"cell": {"a": 4.081, "c": 3.719}, "sites": [["Mn", "2e", 0, 0.5, 0.5], ["Au", "1a", 0, 0, 0], ["Ga", "1c", 0.5, 0.5, 0]], "relaxed_in": "r²SCAN", "starting_structure": "a calculated one from the Alexandria database"}, "values": {"log_moment_slope_with_log_volume": 0.5, "hydrostatic_bulk_modulus_GPa": 106}, "ground_state": {"method": "r²SCAN", "program": "dft", "energy_above_hull_meV_per_atom": 25, "magnetic_order": "antiferromagnetic"}, "notes_on_the_results": {"notes": ["With 2% less and more volume (steps of 0.02 in ln V), and the shape and atoms relaxed, in the same magnetic order, the pressure changes by +2.22 and −2.02 GPa, which is a bulk modulus of 106 GPa. Each 1% of volume changes a by 0.39% and c by 0.21%.", "The integral of the spin density's size, which is 2.13 μB per atom, changes by −1.03% when squeezed and by +0.99% when stretched, so d ln m/d ln V is 0.50."]}, "run_times": {"this_property": ["r²SCAN relaxation in a fixed cell, 7 runs (16 atoms, 350 k-points, spin-polarised): from 15 s (1 step) to 51 s (3 steps) on 16 vCPUs, summing to 4.2 min."]}}